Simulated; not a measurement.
{"material": "amorphous Zr₅₀Ti₃₀Pb₂₀ oxide", "nominal_atomic_percent": {"O": 64.29, "Pb": 7.14, "Ti": 10.71, "Zr": 17.86}, "how_its_cells_were_made": "The learned potential PET-MAD-S 1.6 cooled 6 melts of about 101 atoms (starting temperature 3700 to 4400 K) at 80 to 96 K/ps, with its pressure corrected to DFT's, to 45% of their starting temperature, and then to 300 K in a few ps. VASP, in r²SCAN+rVV10 without spin, then relaxed each glass's atoms and volume at 0 K. Springs kept the hot anions from pairing. So fast a quench leaves more disorder than a real glass has, and the composition may really crystallise or unmix.", "cell": "Number 1 of 6. One cell's values scatter about the glass's.", "atoms_in_the_cell": {"O": 65, "Pb": 7, "Ti": 11, "Zr": 18}, "structure": {"method": "A learned potential's quench, last relaxed in r²SCAN+rVV10 by our DFT code.", "cubic_cell_side_angstrom": 11.142, "positions_angstrom": {"O": [[6.13, 9.28, 1.62], [5.68, 9.57, 4.87], [5.08, 6.09, 5.46], [7.29, 7.38, 5.31], [10.89, 6.13, 0.54], [1.69, 3.84, 0.42], [0.05, 9.0, 10.65], [7.12, 2.18, 3.84], [4.83, 1.62, 4.87], [8.51, 6.93, 10.68], [9.63, 8.16, 2.01], [5.33, 7.36, 9.9], [8.72, 4.88, 1.63], [6.84, 5.98, 7.88], [3.56, 2.02, 10.89], [4.05, 3.9, 3.47], [7.73, 11.08, 6.29], [0.62, 3.4, 6.4], [0.04, 1.63, 0.98], [9.73, 3.39, 3.66], [0.03, 5.34, 8.75], [7.61, 1.83, 8.03], [3.47, 1.41, 2.75], [7.26, 4.85, 4.02], [9.29, 8.63, 5.99], [8.19, 9.76, 3.92], [7.29, 9.49, 10.11], [1.24, 2.35, 3.35], [9.11, 10.64, 8.39], [6.19, 3.56, 6.61], [10.48, 2.06, 8.62], [3.44, 8.34, 7.56], [5.45, 0.61, 7.32], [1.82, 5.62, 2.99], [3.31, 5.59, 8.4], [7.43, 7.11, 2.49], [8.87, 4.56, 7.22], [5.28, 3.93, 9.06], [7.5, 0.87, 10.38], [3.26, 4.2, 5.96], [1.74, 6.83, 10.24], [2.98, 7.9, 4.68], [2.12, 3.24, 8.65], [8.95, 2.18, 5.92], [4.79, 6.69, 2.98], [9.28, 7.6, 8.33], [0.53, 10.09, 2.18], [8.6, 2.23, 1.47], [2.39, 0.35, 8.75], [0.88, 9.27, 5.77], [10.97, 0.29, 6.82], [8.3, 10.45, 1.23], [2.01, 7.93, 1.6], [5.96, 1.03, 1.3], [0.73, 8.03, 8.01], [2.36, 1.31, 6.08], [2.98, 9.32, 10.45], [9.99, 5.89, 5.33], [3.69, 5.44, 0.19], [6.3, 3.58, 1.58], [7.83, 3.64, 10.31], [5.19, 10.88, 10.04], [2.25, 0.06, 0.61], [1.73, 6.24, 6.0], [6.83, 9.0, 7.58]], "Pb": [[3.94, 10.65, 6.23], [5.83, 5.9, 0.86], [0.32, 8.21, 3.53], [9.84, 11.04, 10.78], [4.18, 9.08, 3.04], [10.41, 3.53, 10.86], [10.39, 1.0, 3.07]], "Ti": [[7.22, 2.33, 0.38], [1.41, 9.43, 0.72], [3.39, 0.07, 10.24], [6.54, 10.6, 0.41], [2.08, 8.03, 6.33], [8.14, 3.61, 2.86], [9.13, 6.57, 1.2], [6.43, 6.41, 4.01], [7.31, 9.4, 5.58], [7.96, 9.02, 2.37], [9.41, 1.15, 7.45]], "Zr": [[6.9, 10.95, 8.53], [10.52, 9.38, 7.24], [1.51, 4.91, 7.52], [1.98, 1.98, 1.38], [8.68, 6.62, 6.59], [5.3, 2.28, 2.87], [3.41, 7.63, 9.42], [7.17, 7.75, 9.18], [7.35, 3.86, 8.4], [3.5, 3.84, 10.04], [10.88, 7.12, 9.7], [3.27, 5.79, 4.34], [10.0, 3.9, 5.59], [2.85, 2.5, 4.56], [4.87, 5.0, 7.08], [1.81, 5.88, 1.02], [6.68, 1.72, 5.87], [1.24, 1.6, 7.67]]}}, "density": {"method": "The volume that VASP's r²SCAN+rVV10 gave after the learned potential's quench.", "known_error": "It was 4% from the measured density (root mean square) in 45 oxide glasses and dense films.", "g_per_cm3": 5.59}, "thermal_conductivity": {"method": "Calculated by the harmonic theory of Allen and Feldman, in r²SCAN+rVV10 without spin, by our plane-wave PAW DFT code. That relaxed the cell's atoms again at its volume, to 0.003 eV/Å, and found its force constants by perturbation theory, at 500 eV and Γ. They were interpolated to 4×4×4 wavevectors, with the long-ranged forces of the Born charges. A mode's diffusivity sums its couplings to the others by the heat flux, and we gave that sum's delta function a Gaussian's standard deviation of 1.1 meV, which is four spacings of the lower half of the modes. The modes have Bose–Einstein statistics, and the structure is frozen at every temperature. Anharmonicity, the long free paths of sound waves, any electrons' heat and a film's interfaces are left out.", "known_error": "It usually reads low, and it failed its check on films. For about 55 bulk oxide glasses at room temperature, it gave a median 0.8 of the measured value, and 0.65 to 1.1 for eight in ten. About a quarter of those were measured as diffusivities, which we multiplied by our own heat capacities. For 19 oxide and nitride films the median was 0.8 too, but that range was 0.5 to 1.6, and it predicted the changes between one laboratory's films no better than assuming none. In–Zn and In–Ga–Zn oxides read 0.45 to 0.75, and no oxide of Hf or Zr could be checked. Other temperatures are nearly unchecked, and the cold values can be much lower still, as Si₃N₄'s was at 100 K.", "at_300_k_w_per_m_k": 0.812, "along_x_y_and_z_at_300_k_w_per_m_k": [0.755, 0.863, 0.817], "by_temperature_w_per_m_k": {"100 K": 0.388, "150 K": 0.551, "200 K": 0.669, "250 K": 0.753, "300 K": 0.812, "400 K": 0.886, "500 K": 0.926, "600 K": 0.951}}, "dielectric_response": {"method": "Perturbation theory in r²SCAN+rVV10 by our DFT code, on a shifted 2×2×2 mesh, with the ions' part from the harmonic modes at Γ. One soft mode can dominate that part in a cell.", "known_error": "These weren't themselves checked against measurements. In 356 oxide cells both constants were a median 2% above those of a method in VASP, whose static constant erred by about 25% against measured oxides. That one was 1.6 to 1.8 times too high for five of nine films with much La or Zr, and only 0.4 to 0.6 of the four highest measured constants, those of Nb₂O₅, SrTa₂O₆, LaLuO₃ and a bismuth borate.", "electronic_dielectric_constant": 4.83, "static_dielectric_constant": 25.1, "mean_born_charges_e": {"O": -2.63, "Pb": 3.31, "Ti": 4.9, "Zr": 5.22}}, "run_times": ["r²SCAN+rVV10 relaxation, perturbation theory with a field and Allen–Feldman sums in our DFT code (101 atoms): 802 s on 16 vCPUs (AMD EPYC)."]}